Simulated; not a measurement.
{"material": "amorphous SiO₂/largely crystalline HfO₂ with an oxide layer of Be, at 3.6×10¹⁴ cations/cm²", "family": "thinner and thicker dipole layers between amorphous silica and largely crystalline hafnia", "design": {"dopant": "Be", "codopant": null, "share": 50, "cations": 4}, "added_cations_1e14_per_cm2": {"Be": 3.63}, "method": "Learned potentials made this structure. NEP89 quenched the two films, and PET-MAD relaxed them, and then, with every mass set to 25 u, melted the middle of the stack at 5000 K, held it at 3200 K for 4.5 ps, cooled it to 1400 K in 9 ps and then to 100 K, and relaxed it. r²SCAN at 500 eV (PAW, Γ point, dipole correction) then relaxed it for up to 12 steps, towards 0.12 eV/Å. Atoms tagged 0 stayed where the potentials put them, and those tagged 2 moved as one body. The undoped stacks' and crystalline oxides' values were calculated beforehand in the DFT code, with the same PAW files. A threshold shift is the vacuum step of a blank, which is the same stack with a layer of HfO₂, less this stack's. The blank's layer has as many cations as this one. What HSE06 adds to the blank is taken from a blank with eight. No cell was tested for whether bonds still join the silica to the hafnia.", "check_against_measurements": "At this dose the method failed its check. With La, Al and Y, mean shifts from the blank were 0.165 V off, where predicting no shift gives 0.166, though the three came out in the measured order. From the stack with no layer, which wasn't the check's zero, they were 0.05 V off. The measured values were interpolated or scaled from other doses, and the other elements and quantities are unchecked at this one. No measured shift was compared for Be.", "limits": "There is no silicon channel, gate metal or fixed charge, and the layer was put at the interface by hand. The potentials have no explicit long-range electrostatics. PET-MAD's energies favour large dipoles more than r²SCAN's do, so it probably exaggerates differences between layers. The slab's free faces can set its gap. The melt's height is fixed by an assumed volume for each oxide, which the added thickness mostly repeats.", "note": "This is one small glass. Its step scatters from glass to glass by 0.6 to 1.2 V, depending on the layer, so only the mean of many is a prediction. A state's shares are as the DFT code divides it among the atoms, and another division would give other shares.", "zero_of_the_shifts": "The blank only adds HfO₂ to HfO₂, which should shift nothing, yet its vacuum step lies 0.21 ± 0.05 V from that of the stack with no layer, for an unknown cause. So the zero of these shifts is unsure by about that much, and those from the blank were mostly more negative than the measured ones.", "threshold_shift_of_all_cells_V": {"mean": 0.007, "standard_error": 0.064, "cells": 128, "mean_from_the_stack_with_no_layer": 0.22}, "r2SCAN": {"vacuum_step_hafnia_less_silica_eV": -1.097, "slab_gap_eV": 4.518, "highest_filled_state_shares": {"Si": 0.0, "O": 0.95, "Hf": 0.05, "Be": 0.0}, "lowest_empty_state_shares": {"Si": 0.0, "O": 0.39, "Hf": 0.61, "Be": 0.0}, "threshold_shift_V": -0.861, "largest_force_left_eV_per_angstrom": 0.089, "dopants": {"Be": {"effective_coordination_number": 3.18, "oxygen_bond_angstrom": 1.569, "share_of_its_oxygens_on_Si": 0.5, "share_of_its_oxygens_on_Hf": 0.75}}, "Si_O_Si_bridges": 42, "oxygens_on_one_Si": 12, "O_O_bonds": 0}, "structure_from_the_learned_potentials": {"cell_angstrom": [10.5, 10.5, 27.0], "elements": "Si Si Si O Si O Si O O O O Si Si Si Si O O Si O Si Si O O Si O Si O O Si O O Si O Si O Si Si O Si Si Si O O O O O O O O Si O O O O Si O O O O O O O O O O O O O O O O O O Hf Hf O O O O O O O O O Hf O O O O O O O O Hf O O O Hf O Hf O O Hf O Hf Hf Hf O O O Hf O O Hf Hf O O Hf O O Hf Hf O O O Hf Hf O O Hf Hf O Hf O O O O Hf Hf O O Hf O O O Be Be O O Be Be O", "tags": "10111100011101110101110110100110100001000111000001010100100100000101011121111211211122212221211122121122112222222211222211212111121121211212122111111111", "positions_angstrom": [[3.032, 7.121, 11.24], [4.583, 10.281, 6.156], [5.629, 5.935, 11.049], [0.882, 0.201, 11.148], [8.987, 9.344, 13.488], [8.253, 3.976, 10.148], [7.96, 3.932, 8.542], [3.571, 0.845, 5.398], [2.392, 4.998, 7.66], [2.999, 6.58, 15.171], [5.906, 6.82, 9.717], [8.41, 5.23, 11.175], [2.43, 1.911, 5.915], [2.528, 3.035, 12.642], [4.886, 2.865, 10.591], [3.057, 0.57, 9.836], [4.439, 0.126, 7.759], [2.305, 5.902, 13.906], [9.932, 1.533, 7.414], [0.98, 4.552, 15.97], [9.899, 10.232, 10.74], [4.518, 6.793, 11.861], [4.771, 2.489, 8.937], [2.432, 10.185, 11.031], [5.221, 4.443, 10.628], [3.667, 1.329, 8.561], [3.037, 6.272, 9.847], [2.744, 3.464, 5.487], [8.448, 7.494, 6.713], [3.225, 10.376, 12.394], [0.949, 3.046, 12.51], [3.612, 7.319, 6.443], [3.06, 4.454, 13.507], [7.721, 10.218, 5.975], [0.664, 5.128, 5.794], [2.115, 6.365, 8.492], [6.062, 6.389, 8.182], [9.406, 4.858, 12.416], [2.249, 4.91, 6.035], [8.604, 1.15, 8.268], [9.87, 1.815, 5.811], [3.38, 2.848, 11.284], [10.14, 8.742, 10.202], [8.872, 6.494, 10.301], [9.361, 3.34, 5.473], [0.924, 1.578, 5.346], [7.606, 2.42, 8.083], [9.434, 7.773, 7.991], [8.337, 8.736, 5.672], [9.903, 7.358, 9.443], [4.711, 6.505, 7.321], [5.959, 1.943, 11.399], [7.852, 10.403, 7.587], [10.46, 9.498, 14.046], [9.651, 4.77, 6.217], [9.295, 4.494, 7.789], [0.677, 6.432, 9.197], [6.132, 10.405, 5.629], [3.072, 6.178, 5.387], [8.698, 2.425, 12.976], [4.128, 8.732, 5.857], [7.008, 7.414, 7.407], [8.808, 6.131, 5.882], [6.715, 4.896, 8.171], [2.352, 7.602, 7.453], [8.66, 7.769, 13.284], [8.712, 0.802, 5.231], [2.578, 8.588, 10.736], [2.51, 1.845, 7.542], [9.116, 0.756, 9.747], [7.019, 5.713, 11.87], [7.184, 5.495, 14.801], [8.634, 1.736, 21.695], [3.259, 6.882, 17.252], [5.786, 8.994, 16.33], [2.216, 10.21, 15.42], [4.432, 0.224, 16.313], [8.604, 3.487, 19.741], [8.841, 10.158, 11.991], [4.394, 5.103, 17.999], [0.949, 8.722, 21.769], [4.536, 8.828, 18.005], [7.432, 5.472, 17.665], [5.227, 7.0, 16.422], [4.758, 5.224, 20.225], [8.637, 8.728, 21.705], [8.601, 10.475, 19.749], [0.84, 5.359, 14.509], [5.878, 3.477, 19.929], [3.388, 1.728, 21.707], [8.606, 6.986, 19.74], [2.067, 8.43, 17.483], [0.634, 6.98, 19.94], [3.187, 3.398, 17.63], [5.058, 9.073, 14.509], [9.887, 5.279, 18.212], [3.389, 8.719, 21.695], [7.348, 6.977, 21.322], [9.638, 1.799, 18.086], [10.014, 5.232, 20.226], [10.36, 0.25, 16.379], [7.682, 8.511, 16.903], [7.342, 3.482, 21.321], [3.354, 6.958, 19.747], [8.87, 6.993, 17.608], [8.782, 10.266, 17.558], [10.014, 8.727, 20.238], [3.348, 10.481, 19.75], [3.349, 3.468, 19.742], [3.387, 5.215, 21.701], [10.014, 1.73, 20.234], [0.947, 1.73, 21.764], [0.944, 5.23, 21.759], [7.345, 10.479, 21.329], [8.923, 6.066, 14.162], [7.127, 3.232, 16.584], [0.626, 3.48, 19.943], [2.098, 10.475, 21.339], [6.198, 8.725, 21.753], [0.627, 10.477, 19.955], [6.001, 5.15, 16.336], [3.813, 0.089, 14.24], [6.193, 5.228, 21.751], [9.631, 6.694, 15.845], [8.634, 5.236, 21.692], [8.748, 3.722, 17.654], [2.887, 10.205, 17.548], [7.789, 10.188, 14.167], [1.904, 1.581, 17.718], [2.097, 6.972, 21.332], [5.773, 1.811, 16.302], [1.828, 5.262, 17.216], [4.757, 1.729, 20.231], [10.063, 3.798, 16.129], [6.195, 1.735, 21.754], [4.625, 2.038, 18.057], [6.955, 0.37, 16.987], [4.765, 8.723, 20.229], [7.23, 1.233, 12.89], [5.873, 10.478, 19.945], [9.858, 8.696, 18.186], [2.098, 3.476, 21.33], [5.88, 6.974, 19.93], [4.54, 3.571, 15.87], [2.082, 3.355, 15.776], [0.445, 1.416, 17.226], [0.688, 10.073, 15.218], [3.186, 2.114, 13.833], [2.063, 6.68, 12.499], [9.933, 3.285, 12.645], [3.342, 3.362, 14.808], [5.766, 1.424, 14.304]]}, "structure_after_r2SCAN": {"cell_angstrom": [10.5, 10.5, 27.0], "elements": "Si Si Si O Si O Si O O O O Si Si Si Si O O Si O Si Si O O Si O Si O O Si O O Si O Si O Si Si O Si Si Si O O O O O O O O Si O O O O Si O O O O O O O O O O O O O O O O O O Hf Hf O O O O O O O O O Hf O O O O O O O O Hf O O O Hf O Hf O O Hf O Hf Hf Hf O O O Hf O O Hf Hf O O Hf O O Hf Hf O O O Hf Hf O O Hf Hf O Hf O O O O Hf Hf O O Hf O O O Be Be O O Be Be O", "tags": "10111100011101110101110110100110100001000111000001010100100100000101011121111211211122212221211122121122112222222211222211212111121121211212122111111111", "positions_angstrom": [[3.049, 7.244, 11.18], [4.583, 10.281, 6.156], [5.611, 6.0, 11.028], [0.838, 0.23, 11.126], [8.917, 9.541, 13.497], [8.236, 3.99, 10.157], [7.96, 3.932, 8.542], [3.571, 0.845, 5.398], [2.392, 4.998, 7.66], [2.963, 6.836, 15.082], [5.903, 6.874, 9.698], [8.377, 5.269, 11.155], [2.43, 1.911, 5.915], [2.468, 3.264, 12.581], [4.846, 2.942, 10.565], [3.023, 0.667, 9.847], [4.439, 0.126, 7.759], [2.234, 6.179, 13.827], [9.932, 1.533, 7.414], [0.863, 4.939, 15.894], [9.849, 10.272, 10.752], [4.508, 6.872, 11.836], [4.771, 2.489, 8.937], [2.394, 10.273, 11.017], [5.215, 4.513, 10.584], [3.667, 1.329, 8.561], [3.051, 6.329, 9.833], [2.744, 3.464, 5.487], [8.448, 7.494, 6.713], [3.126, 10.536, 12.394], [0.894, 3.218, 12.452], [3.612, 7.319, 6.443], [2.954, 4.718, 13.41], [7.721, 10.218, 5.975], [0.664, 5.128, 5.794], [2.115, 6.365, 8.492], [6.062, 6.389, 8.182], [9.365, 4.99, 12.419], [2.249, 4.91, 6.035], [8.604, 1.15, 8.268], [9.87, 1.815, 5.811], [3.332, 2.999, 11.247], [10.056, 8.764, 10.247], [8.834, 6.501, 10.246], [9.361, 3.34, 5.473], [0.924, 1.578, 5.346], [7.606, 2.42, 8.083], [9.434, 7.773, 7.991], [8.337, 8.736, 5.672], [9.892, 7.387, 9.451], [4.711, 6.505, 7.321], [5.901, 2.024, 11.39], [7.852, 10.403, 7.587], [10.383, 9.699, 14.073], [9.651, 4.77, 6.217], [9.295, 4.494, 7.789], [0.689, 6.479, 9.224], [6.132, 10.405, 5.629], [3.072, 6.178, 5.387], [8.661, 2.595, 13.006], [4.128, 8.732, 5.857], [7.008, 7.414, 7.407], [8.808, 6.131, 5.882], [6.715, 4.896, 8.171], [2.352, 7.602, 7.453], [8.573, 7.981, 13.214], [8.712, 0.802, 5.231], [2.662, 8.712, 10.644], [2.51, 1.845, 7.542], [9.1, 0.788, 9.742], [6.995, 5.774, 11.853], [7.05, 5.803, 14.716], [8.496, 2.171, 21.609], [3.163, 7.267, 17.173], [5.704, 9.398, 16.284], [2.121, 10.589, 15.35], [4.332, 0.613, 16.248], [8.466, 3.922, 19.655], [8.797, 10.324, 12.0], [4.267, 5.508, 17.923], [0.812, 9.157, 21.683], [4.419, 9.252, 17.948], [7.324, 5.906, 17.56], [5.129, 7.413, 16.384], [4.621, 5.659, 20.139], [8.5, 9.163, 21.619], [8.464, 10.91, 19.663], [0.749, 5.715, 14.42], [5.741, 3.913, 19.843], [3.251, 2.164, 21.621], [8.469, 7.421, 19.654], [1.974, 8.82, 17.352], [0.496, 7.416, 19.854], [3.064, 3.784, 17.551], [5.01, 9.424, 14.461], [9.772, 5.693, 18.125], [3.252, 9.154, 21.609], [7.21, 7.412, 21.236], [9.536, 2.227, 17.993], [9.876, 5.667, 20.14], [10.264, 0.674, 16.278], [7.592, 8.924, 16.842], [7.205, 3.917, 21.235], [3.217, 7.393, 19.661], [8.776, 7.412, 17.517], [8.684, 10.688, 17.47], [9.876, 9.162, 20.152], [3.211, 10.916, 19.664], [3.212, 3.904, 19.656], [3.25, 5.65, 21.615], [9.877, 2.165, 20.148], [0.81, 2.165, 21.678], [0.807, 5.665, 21.673], [7.208, 10.914, 21.243], [8.821, 6.29, 14.099], [6.981, 3.642, 16.571], [0.489, 3.915, 19.857], [1.961, 10.911, 21.253], [6.061, 9.16, 21.667], [0.49, 10.912, 19.869], [5.874, 5.55, 16.264], [3.739, 0.409, 14.196], [6.056, 5.664, 21.665], [9.489, 7.021, 15.749], [8.497, 5.671, 21.606], [8.626, 4.147, 17.576], [2.777, 10.604, 17.465], [7.733, 10.393, 14.192], [1.783, 1.99, 17.64], [1.96, 7.407, 21.246], [5.667, 2.205, 16.247], [1.701, 5.647, 17.142], [4.62, 2.164, 20.145], [9.928, 4.206, 16.021], [6.058, 2.17, 21.668], [4.497, 2.432, 17.987], [6.853, 0.78, 16.939], [4.628, 9.158, 20.143], [7.184, 1.422, 12.903], [5.736, 10.914, 19.859], [9.758, 9.123, 18.096], [1.96, 3.911, 21.244], [5.742, 7.409, 19.844], [4.418, 3.942, 15.796], [1.958, 3.737, 15.691], [0.33, 1.84, 17.129], [0.598, 10.423, 15.172], [3.135, 2.412, 13.815], [2.014, 6.934, 12.414], [9.895, 3.453, 12.658], [3.237, 3.702, 14.745], [5.731, 1.741, 14.273]]}, "run_times": ["melt and quench of 2 cells with the learned potential PET-MAD, 64 runs (152 atoms): 2,042 to 4,110 s each on 4 vCPUs (AMD EPYC, Intel Xeon).", "r²SCAN relaxation, 128 runs (152 atoms): 95 to 919 s each on 16 vCPUs (AMD EPYC, Intel Xeon).", "HSE06 single point, 4 runs (152 atoms): 384 to 696 s each on 16 vCPUs (AMD EPYC, Intel Xeon)."]}